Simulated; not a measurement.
{"layers_of": "SiCl", "formula": "SiCl", "series": "Only the coverage changes.", "face": "C54-TiSi₂(111)", "about": "Part of a network of reactions for the thermal atomic layer deposition of TiSi2 on itself. The slab was cut from the crystal at rev-vdW-DF2's lattice (a = 4.805, b = 8.267, c = 8.541 Å), and is 6.9 Å thick, with its lowest 42% of atoms held and Si outermost. In rev-vdW-DF2 it had the lowest surface energy of 26 endings of 9 low-index faces that aren't polar, each in its smallest cell, at chemical potentials midway between those of the film's equilibria with its two neighbouring solids. In rev-vdW-DF2's tests of this slab with Cl, CO and an adatom, a finer k-mesh than the energies' moved an energy of adsorption by up to 0.01 eV (1.1%), a wider cell (where the site was the same) by 0.006 eV (0.5%), and more held layers by 0.04 eV (3.5%), where the percentages are of those energies' mean size. The film is taken to be this form of the crystal, though it may grow in another, or be amorphous.", "method": "Plane-wave PAW DFT in our DFT code. rev-vdW-DF2 made the structures and vibrations, from starts that learned potentials proposed, and r²SCAN+rVV10, optB88-vdW and RPBE are single points on those structures. optB88-vdW is close kin to rev-vdW-DF2, so their agreement shows little. RPBE has no dispersion, so it binds large fragments too weakly, to the slab and to each other. A star marks what is adsorbed. Energies are electronic, with no zero-point energy unless they say so. PET-MAD ran with D3 dispersion. The slab is Ti24Si48, with its lowest 30 atoms held, in a cell of 1.36 nm² by 25 Å, with a dipole correction. Its k-mesh is 2×2 shifted for structures and 3×3 for energies, which are extrapolated from a Gaussian smearing of 0.2 eV. Each energy had a search for lower electronic states. rev-vdW-DF2's also tested for a magnet, and the other methods have spin only where it found one. Each layer is the lowest that was found with every copy whole and touching the slab, and with no atom of the slab over about 1.8 Å from its site. It has to repeat with the cell, so an order that doesn't fit is missed. Copies may not come within bonding distance, of about 1.25 single bonds, except by metal, Si or B atoms, or as bare P. Nothing here tests a layer against breaking up, or against a compound of the film.", "known_errors": ["Against 9 binding energies of H, O and small molecules on Ru, Rh and Ir, derived from measurements, the mean absolute error was 0.33 eV (29% of the mean size) in rev-vdW-DF2, 0.49 (43%) in r²SCAN+rVV10, 0.33 (29%) in optB88-vdW and 0.29 (25%) in RPBE. In rev-vdW-DF2, all of them were too strong. RPBE's error is mostly that of NH₃ and two alkanes, which it binds too weakly or not at all. In rev-vdW-DF2, 7 differences between them of over 0.2 eV (0.61 on average) were 25% off, and 100% had the right sign. So rev-vdW-DF2 missed our pass mark (0.2 eV and 25%, with differences under 50% off and 85% right in sign). Trends between faces are barely tested. No measured case had a halogen, a precursor or a large ligand, or was on Mo or a compound.", "Against the 7 densest layers seen in vacuum on Ru and Rh, the mean absolute error was 0.10 of a layer (17% of the mean size) in rev-vdW-DF2, 0.14 (23%) in r²SCAN+rVV10, 0.10 (17%) in optB88-vdW and 0.08 (14%) in RPBE. Ours end where one more molecule binds by under 30 kT, partly at assumed temperatures, and Cl's and Br's were 56% and 31% too dense in rev-vdW-DF2, though slow sticking may limit the measured ones. Against 2 measured falls of binding with coverage on Ru, the mean absolute error was 0.18 eV (41% of the mean size) in rev-vdW-DF2, 0.15 (34%) in r²SCAN+rVV10, 0.18 (40%) in optB88-vdW and 0.07 (16%) in RPBE. So rev-vdW-DF2 met our pass mark (20% in the layers, and 0.2 eV and 50% in the falls). No measured case was of a large ligand, or on Mo or a compound.", "For 42 random fragments and faces, a search twice as long from another seed differed by 0.010 eV a copy on average over 216 counts (4% of their mean change with coverage), and 0.24 at worst, where no atom of the slab had moved by over 0.8 Å. Where one had, it was 0.037 eV a copy on average over 69 counts (11% of their mean change with coverage), and 0.23 at worst.", "In 54 random cases with no spin in the narrower cells, VASP's r²SCAN+rVV10 gave the changes in a copy's mean energy with coverage within 0.011 eV of this program's on average (2.4% of their mean size), and 0.05 eV at worst."], "search": "At each count the learned potential PET-MAD began 64 to 96 relaxations, of ordered and random arrangements and of changes to the lowest. Another learned potential also ranked the lowest, with short anneals. DFT relaxed up to 5 of each count, and a lower one may exist.", "reaction": "SiH4(g) + HCl(g) → SiCl* + 2.5 H2(g)", "how_to_read": "A further copy's energy is the mean for those added since the row before. Structures have z from the clean slab's highest atom. Only the last listed copy vibrates, with everything else still, and it needn't be a typical one.", "clean_face_in_rev-vdW-DF2": {"sides_Å": [[11.89, 0.0], [-3.26, 11.46]], "repeats_of_its_smallest_cell": 6, "work_function_eV": 4.68, "highest_atoms_Å": "Si 5.89 2.70 -2.36; Si -0.05 2.70 -2.36; Si 8.77 6.52 -2.36; Si 2.82 6.52 -2.36; Si 5.70 10.34 -2.36; Si -0.24 10.34 -2.36; Ti 1.99 1.18 -1.77; Ti 7.94 1.18 -1.77; Ti 4.87 5.00 -1.77; Ti -1.08 5.00 -1.77; Ti 1.80 8.82 -1.77; Ti 7.74 8.82 -1.77; Ti 4.92 0.45 -1.00; Ti 10.87 0.45 -1.00; Ti 7.80 4.27 -1.00; Ti 1.86 4.27 -1.00; Ti 4.73 8.09 -1.00; Ti -1.21 8.09 -1.00; Si 3.81 2.75 -0.64; Si 9.75 2.75 -0.64; Si 6.68 6.57 -0.64; Si 0.74 6.57 -0.64; Si 3.61 10.39 -0.64; Si -2.33 10.39 -0.64; Si 6.14 2.61 0.00; Si 0.20 2.61 0.00; Si 9.02 6.43 0.00; Si 3.07 6.43 0.00; Si 5.95 10.25 0.00; Si 0.01 10.25 0.00"}, "layers": [{"copies": 1, "per_nm²": 0.7, "each_further_copy_eV": {"rev-vdW-DF2": -1.02, "r²SCAN+rVV10": -0.91, "optB88-vdW": -0.89, "RPBE": -0.46, "range": "0.56 eV, 68% of their mean size (0.13 eV without RPBE)", "signs": "agree"}, "in_rev-vdW-DF2": {"copies_by_their_bonds": {"Si to 3 Si and 2 Ti": 1}, "bonds_to_the_slab_Å": {"Si–Si": "2.36 to 2.71", "Si–Ti": "2.57 to 2.60"}, "mean_bader_charge_e": -0.38, "work_function_eV": 4.8, "largest_move_of_a_slab_atom_Å": 0.67, "the_last_copy's_wavenumbers_cm-1": "63 78 171 193 275 516", "structure_Å": "Si 8.74 0.45 0.48; Cl 8.40 0.97 2.47"}}, {"copies": 4, "per_nm²": 2.9, "mean_of_all_copies_eV": {"rev-vdW-DF2": -1.27, "r²SCAN+rVV10": -1.21, "optB88-vdW": -1.19, "RPBE": -0.74}, "in_rev-vdW-DF2": {"copies_by_their_bonds": {"Si to 2 Si and 1 Ti": 1, "Si to 2 Si and 2 Ti": 1, "Si to 2 Si and 3 Ti": 1, "Si to 3 Si and 1 Ti": 1}, "bonds_to_the_slab_Å": {"Si–Si": "2.32 to 2.78", "Si–Ti": "2.61 to 3.12"}, "to_the_nearest_other_copy_Å": "2.37 to 3.64", "contacts_of_bonding_length_between_copies": {"Si–Si": 1}, "mean_bader_charge_e": -0.25, "work_function_eV": 5.34, "largest_move_of_a_slab_atom_Å": 1.78, "the_last_copy_is_bonded": "Si to 3 Si and 1 Ti", "the_last_copy's_wavenumbers_cm-1": "62 79 165 254 307 514", "structure_Å": "Si 6.77 0.41 1.10; Cl 6.16 -0.18 3.01; Si 9.13 0.53 0.95; Cl 9.87 0.74 2.89; Si 0.70 2.00 0.32; Cl 1.48 1.52 2.22; Si 9.47 4.27 1.22; Cl 8.87 4.12 3.21"}}, {"copies": 6, "per_nm²": 4.4, "mean_of_all_copies_eV": {"rev-vdW-DF2": -1.26, "r²SCAN+rVV10": -1.2, "optB88-vdW": -1.17, "RPBE": -0.7}, "in_rev-vdW-DF2": {"copies_by_their_bonds": {"Si to 3 Si and 1 Ti": 2, "Si to 2 Si and 3 Ti": 1, "Si to 2 Si and 1 Ti": 1, "Si to 2 Si and 2 Ti": 1, "Si to 4 Si and 2 Ti": 1}, "bonds_to_the_slab_Å": {"Si–Si": "2.30 to 2.83", "Si–Ti": "2.52 to 3.06"}, "to_the_nearest_other_copy_Å": "2.38 to 3.93", "contacts_of_bonding_length_between_copies": {"Si–Si": 1}, "mean_bader_charge_e": -0.25, "work_function_eV": 5.41, "largest_move_of_a_slab_atom_Å": 1.73, "the_last_copy_is_bonded": "Si to 4 Si and 2 Ti", "the_last_copy's_wavenumbers_cm-1": "66 78 160 178 294 510", "structure_Å": "Si 6.67 1.96 0.28; Cl 7.44 1.52 2.20; Si 0.82 0.30 1.09; Cl 0.29 -0.36 3.00; Si 6.54 7.95 1.12; Cl 6.00 7.32 3.04; Si 3.53 4.07 1.41; Cl 2.90 4.07 3.39; Si 3.19 0.40 0.89; Cl 3.92 0.80 2.80; Si 2.64 8.17 0.43; Cl 2.35 8.64 2.45"}}, {"copies": 8, "per_nm²": 5.9, "mean_of_all_copies_eV": {"rev-vdW-DF2": -1.27, "r²SCAN+rVV10": -1.21, "optB88-vdW": -1.19, "RPBE": -0.67}, "in_rev-vdW-DF2": {"copies_by_their_bonds": {"Si to 2 Si and 1 Ti": 4, "Si to 3 Si and 2 Ti": 3, "Si to 1 Si and 2 Ti": 1}, "bonds_to_the_slab_Å": {"Si–Si": "2.31 to 2.75", "Si–Ti": "2.55 to 3.11"}, "to_the_nearest_other_copy_Å": "2.37 to 3.55", "contacts_of_bonding_length_between_copies": {"Si–Si": 3}, "mean_bader_charge_e": -0.18, "work_function_eV": 5.46, "largest_move_of_a_slab_atom_Å": 1.14, "the_last_copy_is_bonded": "Si to 2 Si and 1 Ti", "the_last_copy's_wavenumbers_cm-1": "61 91 173 270 298 526", "structure_Å": "Si 5.57 4.31 0.75; Cl 6.53 5.20 2.42; Si 2.84 0.51 0.43; Cl 2.41 0.94 2.41; Si 8.99 0.14 0.88; Cl 9.85 0.98 2.61; Si 3.35 8.14 1.12; Cl 4.18 8.17 3.04; Si 6.65 0.13 1.27; Cl 5.91 -0.09 3.21; Si 3.26 4.01 1.34; Cl 2.68 4.20 3.32; Si 8.77 8.72 0.79; Cl 9.30 9.16 2.76; Si 0.98 7.87 1.29; Cl 0.37 7.24 3.17"}}, {"copies": 10, "per_nm²": 7.3, "mean_of_all_copies_eV": {"rev-vdW-DF2": -1.25, "r²SCAN+rVV10": -1.19, "optB88-vdW": -1.16, "RPBE": -0.61}, "in_rev-vdW-DF2": {"copies_by_their_bonds": {"Si to 2 Si and 1 Ti": 5, "Si to 4 Si and 2 Ti": 2, "Si to 3 Si and 2 Ti": 2, "Si to 3 Si": 1}, "bonds_to_the_slab_Å": {"Si–Si": "2.30 to 2.91", "Si–Ti": "2.57 to 2.86"}, "to_the_nearest_other_copy_Å": "2.34 to 3.41", "contacts_of_bonding_length_between_copies": {"Si–Si": 4}, "mean_bader_charge_e": -0.19, "work_function_eV": 5.53, "largest_move_of_a_slab_atom_Å": 0.78, "the_last_copy_is_bonded": "Si to 2 Si and 1 Ti", "the_last_copy's_wavenumbers_cm-1": "69 91 178 230 289 532", "structure_Å": "Si 8.91 8.16 0.96; Cl 9.77 8.35 2.86; Si 9.40 3.80 1.29; Cl 9.06 2.91 3.13; Si 6.52 8.32 1.09; Cl 5.94 8.33 3.10; Si 3.47 3.97 1.41; Cl 3.09 3.94 3.45; Si -0.30 4.39 0.70; Cl 0.34 5.49 2.39; Si 3.97 11.59 1.33; Cl 3.76 11.35 3.38; Si 2.63 8.07 0.43; Cl 2.09 8.56 2.38; Si 5.73 4.24 0.75; Cl 6.51 5.11 2.52; Si 2.66 0.33 0.78; Cl 3.70 0.86 2.53; Si 0.32 0.10 1.30; Cl -0.45 -0.02 3.22"}}, {"copies": 12, "per_nm²": 8.8, "mean_of_all_copies_eV": {"rev-vdW-DF2": -1.17, "r²SCAN+rVV10": -1.11, "optB88-vdW": -1.06, "RPBE": -0.49}, "in_rev-vdW-DF2": {"copies_by_their_bonds": {"Si to 2 Si and 1 Ti": 4, "Si to 3 Si and 1 Ti": 2, "Si to 2 Si and 2 Ti": 2, "Si to 3 Si and 2 Ti": 2, "Si to 4 Si and 2 Ti": 2}, "bonds_to_the_slab_Å": {"Si–Si": "2.35 to 2.93", "Si–Ti": "2.62 to 3.17"}, "to_the_nearest_other_copy_Å": "2.35 to 2.57", "contacts_of_bonding_length_between_copies": {"Si–Si": 10}, "mean_bader_charge_e": -0.16, "work_function_eV": 5.62, "largest_move_of_a_slab_atom_Å": 1.2, "the_last_copy_is_bonded": "Si to 4 Si and 2 Ti", "the_last_copy's_wavenumbers_cm-1": "117 146 167 204 240 466", "structure_Å": "Si 12.47 0.16 1.41; Cl 12.26 0.36 3.48; Si 0.07 7.47 1.38; Cl -0.20 7.57 3.44; Si 1.90 5.75 1.35; Cl 2.57 5.51 3.31; Si 6.52 0.16 1.41; Cl 6.32 0.37 3.48; Si 6.01 7.47 1.38; Cl 5.75 7.57 3.44; Si 7.84 5.76 1.35; Cl 8.51 5.51 3.31; Si 5.86 4.36 1.03; Cl 5.63 3.81 3.03; Si 8.76 0.43 0.75; Cl 9.40 1.54 2.42; Si 8.57 8.09 0.58; Cl 8.97 8.90 2.49; Si -0.08 4.35 1.03; Cl -0.32 3.81 3.03; Si 2.82 0.43 0.75; Cl 3.45 1.54 2.42; Si 2.63 8.09 0.58; Cl 3.03 8.90 2.49"}}, {"copies": 14, "per_nm²": 10.3, "mean_of_all_copies_eV": {"rev-vdW-DF2": -1.03, "r²SCAN+rVV10": -0.98, "optB88-vdW": -0.93, "RPBE": -0.3}, "in_rev-vdW-DF2": {"copies_by_their_bonds": {"Si to 2 Si and 1 Ti": 6, "Si to 2 Si and 3 Ti": 2, "Si to 3 Si and 1 Ti": 2, "Si to 1 Si and 1 Ti": 2, "Si to 4 Si and 2 Ti": 2}, "bonds_to_the_slab_Å": {"Si–Si": "2.31 to 2.92", "Si–Ti": "2.62 to 3.08"}, "to_the_nearest_other_copy_Å": "2.36 to 2.49", "contacts_of_bonding_length_between_copies": {"Si–Si": 12, "Cl–Si": 2}, "mean_bader_charge_e": -0.13, "work_function_eV": 5.51, "largest_move_of_a_slab_atom_Å": 1.35, "the_last_copy_is_bonded": "Si to 2 Si and 1 Ti", "the_last_copy's_wavenumbers_cm-1": "112 133 165 254 304 487", "structure_Å": "Si 8.80 1.90 0.85; Cl 8.96 2.68 2.78; Si 1.93 5.89 1.35; Cl 2.58 5.87 3.35; Si -0.10 7.33 1.40; Cl -0.40 7.48 3.44; Si 7.87 5.89 1.35; Cl 8.53 5.87 3.35; Si 2.86 1.89 0.84; Cl 3.02 2.68 2.76; Si 0.63 0.15 1.48; Cl 0.24 0.71 3.45; Si 5.68 11.11 1.57; Cl 6.01 10.78 3.58; Si 8.59 8.13 0.59; Cl 8.89 9.12 2.48; Si 5.98 4.37 1.19; Cl 5.84 3.97 3.22; Si -0.26 11.11 1.57; Cl 0.07 10.78 3.58; Si 2.65 8.13 0.59; Cl 2.94 9.12 2.48; Si 5.84 7.33 1.40; Cl 5.54 7.48 3.44; Si 6.56 0.14 1.48; Cl 6.18 0.71 3.45; Si 0.03 4.37 1.18; Cl -0.10 3.97 3.21"}}, {"copies": 15, "per_nm²": 11.0, "mean_of_all_copies_eV": {"rev-vdW-DF2": -0.86, "r²SCAN+rVV10": -0.78, "optB88-vdW": -0.76, "RPBE": -0.09}, "in_rev-vdW-DF2": {"copies_by_their_bonds": {"Si to 2 Si and 1 Ti": 6, "Si to 3 Si and 1 Ti": 2, "Si to 1 Si": 2, "Si to 1 Si and 1 Ti": 2, "Si to 2 Si and 2 Ti": 1, "Si to 4 Si and 2 Ti": 1, "Si to 3 Si and 2 Ti": 1}, "bonds_to_the_slab_Å": {"Si–Si": "2.35 to 2.85", "Si–Ti": "2.57 to 3.07"}, "to_the_nearest_other_copy_Å": "2.28 to 2.61", "contacts_of_bonding_length_between_copies": {"Si–Si": 13, "Cl–Si": 2}, "mean_bader_charge_e": -0.13, "work_function_eV": 5.52, "largest_move_of_a_slab_atom_Å": 1.3, "the_last_copy_is_bonded": "Si to 1 Si", "the_last_copy's_wavenumbers_cm-1": "103 168 179 285 377 520", "structure_Å": "Si 1.94 5.81 1.43; Cl 2.60 5.99 3.45; Si 0.16 7.54 1.36; Cl -0.26 7.79 3.39; Si 7.68 5.89 1.28; Cl 8.32 6.02 3.31; Si 3.16 1.13 0.61; Cl 3.74 2.83 1.83; Si 0.25 -0.08 1.61; Cl -0.35 0.59 3.49; Si 5.59 11.54 1.06; Cl 5.65 10.68 3.00; Si 8.61 8.05 0.49; Cl 8.74 9.01 2.47; Si 5.73 4.39 1.33; Cl 5.78 4.18 3.42; Si -0.71 10.98 2.10; Cl -0.39 11.03 4.13; Si 2.71 8.15 0.58; Cl 2.89 9.10 2.44; Si 5.85 7.47 1.38; Cl 5.48 7.57 3.41; Si 6.47 0.30 1.20; Cl 5.80 0.61 3.16; Si 0.89 3.70 1.89; Cl 1.53 3.00 3.75; Si 9.11 3.45 1.45; Cl 8.49 2.38 3.11; Si -1.11 4.72 2.38; Cl -1.04 4.79 4.46"}}], "denser_layers": "With 16 copies PET-MAD's relaxations left no such layer: a copy broke up (31 starts); a copy rose out of contact with the slab (1 start). DFT didn't try that count. So the last row is where the search ended, and a real layer may saturate before or after it.", "lower_structures": ["In rev-vdW-DF2, with 8 in the cell, a start in which one of the slab's atoms left its site ended 0.37 eV a cell lower, so that layer is at best metastable.", "In rev-vdW-DF2, with 15 in the cell, a start in which a copy broke up ended 2.02 eV a cell lower, so that layer is at best metastable."], "doubts": ["Some of these results are doubtful; see the notes after them."], "notes_on_the_results": {"doubts": ["With 4, 6, 8, 12, 14, 15 in the cell, atoms of the slab move by up to 1.8 Å, which the listed structures don't show. So those energies include a lifting of atoms or a rebuilding of the face, which wasn't searched for itself. They can lie several eV a cell above the lowest, so no further copy's energy is listed between such a row and the next."]}, "run_times": ["a search for a fragment's layers with the learned potential PET-MAD (108 atoms): 2,741 s on 16 vCPUs (AMD EPYC).", "anneals by molecular dynamics, and relaxations with a learned potential, and not DFT, 8 runs (74 to 102 atoms): 32 to 152 s each on one shared H100.", "relaxations with a learned potential, and not DFT, 8 runs (74 to 102 atoms): 1 to 3 s each on one shared H100.", "rev-vdW-DF2 relaxation of a slab in our DFT code, 35 runs (72 to 102 atoms): 25 to 249 s each on 16 vCPUs (AMD EPYC).", "rev-vdW-DF2 single point on a slab in our DFT code, with a search for lower electronic states, 10 runs (72 to 102 atoms): 14 to 368 s each on 16 vCPUs (AMD EPYC).", "r²SCAN+rVV10 single point on a slab in our DFT code, with a search for lower electronic states, 9 runs (72 to 102 atoms): 85 to 179 s each on 16 vCPUs (AMD EPYC).", "optB88-vdW single point on a slab in our DFT code, with a search for lower electronic states, 9 runs (72 to 102 atoms): 27 to 57 s each on 16 vCPUs (AMD EPYC).", "RPBE single point on a slab in our DFT code, with a search for lower electronic states, 9 runs (72 to 102 atoms): 19 to 47 s each on 16 vCPUs (AMD EPYC).", "rev-vdW-DF2 force constants of an adsorbate by finite differences in our DFT code, 8 runs (74 to 102 atoms): 143 to 228 s each on 16 vCPUs (AMD EPYC)."]}